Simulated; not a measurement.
{"formula": "Ag2CdSiS4", "space_group": "Pmn2_1", "property": "point defect", "of": {"defect": "Al on Si's site"}, "method": {"name": "r²SCAN supercell at one k-point, searched from several starting structures in PBEsol, corrected for its size, and set against HSE06's band edges", "program": "VASP 6.6.1, with our DFT code for the band edges and the permittivity, and pydefect 0.10.1 for the correction", "known_error": "Twenty-four acceptors' levels were 0.26 eV from measured ones on average, and mostly too deep; formation energies were 0.5 eV off for Schottky and Frenkel pairs, nearly all in halides, and a like calculation of neutral oxygen vacancies was 0.8 eV off."}, "notes": ["Charges from +3 to −1 were calculated, in a supercell of 48 atoms whose images lie 9.7 Å apart. There, at one mean-value k-point, away from Γ, VASP relaxed 14 defect structures with PBEsol, and then, with r²SCAN, the best at each charge that the defect held. A relaxation stops, often at its first step in the second functional, once it is predicted to gain under 4 meV more in the first or 8 meV in the second, and that gain is counted. One that runs out of steps may have up to 50 meV left. The size correction (after Kumagai and Oba) uses a static permittivity of 8.1 to 9.3 by axis.", "Only the nearest neighbours are listed, so longer bonds may be left out.", "The remaining notes are on the crystal's structure and ground state.", "r²SCAN puts Cu's and Ag's filled d levels too high, so such a compound's gap is typically 0.6 to 1.1 eV too narrow, and can close."], "caution": "Some of these results are doubtful; see the notes after them.", "values": {"host_band_gap_eV": 2.2, "stable_charges": [0, -1], "further_charges_may_be_stable": true, "transition_levels": [{"charges": "0/-1", "above_valence_band_eV": null, "below_conduction_band_eV": null}], "formation_energy_with_fermi_level_at_valence_band_top_eV": {"+1": 1.64, "0": null, "-1": 1.22}, "formation_energy_with_fermi_level_in_mid_gap_eV": 0.12, "growth_for_these_energies": {"favours_the_defect": "most", "chemical_potentials_from_elements_at_0_K_eV": {"Al": -3.41, "Si": -2.51}, "in_equilibrium_with": ["solid Ag₈SiS₆ from the Materials Project", "solid AgS₂ (structure by analogy)", "solid CdS from the Materials Project", "solid AgAlS₂ from the Materials Project"]}}, "structure": {"cell": {"a": 7.649, "b": 7.043, "c": 6.607}, "sites": [["Ag", "4b", 0.2397, 0.1732, 0], ["Cd", "2a", 0, 0.3631, 0.4813], ["Si", "2a", 0, 0.6766, 0.9833], ["S", "2a", 0, 0.3945, 0.8677], ["S", "2a", 0, 0.6814, 0.3056], ["S", "4b", 0.2263, 0.828, 0.8799]], "relaxed_in": "r²SCAN", "starting_structure": "a calculated one from the Materials Cloud three-dimensional crystals database, as copied in the data set Massive Atomic Diversity"}, "ground_state": {"method": "r²SCAN", "program": "our DFT code", "energy_above_hull_meV_per_atom": 0, "magnetic_order": "none"}, "notes_on_the_results": {"notes": ["Aligned by the mean electrostatic potential, HSE06's valence-band top lies 0.50 eV below r²SCAN's, and its conduction-band bottom 0.20 eV above r²SCAN's, whose gap is 1.51 eV with the supercell's settings. Unless it is said below, a deep level stays put while those edges move, so its depth changes by that edge's shift.", "The level (0/−1) isn't settled: at a charge of 0, the search for a trapped hole found only one that has at most a quarter of its orbital on any one atom, and whose depth this method can't give. Such a carrier can still be a small polaron that one atom shares with its neighbours. By r²SCAN or r²SCAN+rVV10, with the self-interaction taken out, most that we examined had over two thirds of their orbital on seven atoms. It isn't known whether the defect can turn positive.", "At a charge of −1, it has 4 S at 2.24 Å, where Si had 4 S at 2.14 Å.", "At a charge of +1 it or the atoms near it can rearrange, but the best such structure that was found misses being stable by 0.59 eV where it comes nearest: it has 4 S at 2.17 to 2.33 Å, where Si had 4 S at 2.14 Å, and lies 0.5 Å off the site, and one S atom has moved 1.2 Å off its site.", "These further numbers aren't settled. A state at a charge of 0 isn't counted, since a carrier might trap itself more deeply. If it is counted, then by r²SCAN's own states, at +3, +2, +1, 0 and −1, (0/−1) lies 0.50 eV above the valence-band top. At a charge of 0 the search for a trapped hole found one that is bound by 0.33 eV, but only 21% of it lies on its leading atom. The distortion that traps the hole costs 0.20 eV, so that its light would peak at 1.67 eV.", "These numbers aren't settled, and are only for information. With the Fermi level at the valence-band top, the formation energy came out at 1.70 eV at a charge of +2 and 1.05 eV or less at 0. A bound isn't a run's energy, but that of the next charge with a weakly bound carrier added.", "With the Fermi level at the valence-band top, the formation energy is 3.01 eV at a charge of +3. By these runs that charge is never stable, and in a larger cell the defect may not keep it.", "With the Fermi level less than 0.98 eV below the conduction-band bottom its energy is below zero, so it would form until it had pushed the Fermi level back."]}, "run_times": {"this_property": ["Our DFT code, r²SCAN single point (16 atoms, 36 k-points): 16 s on 4 vCPUs (AMD EPYC).", "Our DFT code, HSE06 single point (16 atoms, 36 k-points): 73 s on 16 vCPUs (AMD EPYC).", "Our DFT code, r²SCAN single point with band energies (16 atoms, 54 k-points, bands at 4 k-points): 20 s on 4 vCPUs (AMD EPYC).", "Our DFT code, r²SCAN DFPT Γ-point phonons, permittivity and Born charges with their ground state (16 atoms, 48 k-points, further k-points of its own for the field's response): 98 s on 16 vCPUs (AMD EPYC).", "pydefect, finite-size charge corrections, 18 runs: 2 to 3 s each on 4 vCPUs (Intel Xeon), summing to 38 s.", "Its runs, timed or not, include those on the perfect crystal, and any on an element, but not those behind its hull of competing phases."]}}